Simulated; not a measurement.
{"formula": "ZnF2", "space_group": "P4_2/mnm", "property": "band gap under pressure", "method": {"name": "r²SCAN, from cells of slightly less and more volume with the shape and atoms relaxed, at 0 K", "program": "dft", "known_error": "In our tests of r²SCAN on nine mostly stiff crystals without moments, the gap's dE/d ln V was on average 1.0 eV from the measured one and its dE/dP 7 meV per GPa, though a soft crystal's error per GPa can be many times that."}, "notes": ["The remaining notes are on the crystal's structure and ground state.", "The gap of a halide in r²SCAN is typically 25 to 35% too narrow, by our tests."], "caution": "Some of these results are doubtful; see the notes after them.", "values": {"gap_slope_with_pressure_meV_per_GPa": 5.0, "gap_slope_with_log_volume_eV": -0.57, "least_direct_gap_slope_with_log_volume_eV": -0.57, "hydrostatic_bulk_modulus_GPa": 116}, "measured": ["Measured: bulk modulus 105.15 GPa (rutile, 296 K, adiabatic, Hill average from single-crystal elastic constants, ultrasonic pulse).", "Measured: bulk modulus 105.2 GPa (adiabatic).", "Measured: bulk modulus 105 GPa."], "structure": {"cell": {"a": 4.703, "c": 3.127}, "sites": [["Zn", "2a", 0, 0, 0], ["F", "4f", 0.3032, 0.3032, 0]], "relaxed_in": "r²SCAN", "starting_structure": "a calculated one from the Open Quantum Materials Database"}, "ground_state": {"method": "r²SCAN", "program": "dft", "energy_above_hull_meV_per_atom": 0, "band_gap_eV": 4.28, "magnetic_order": "none"}, "notes_on_the_results": {"notes": ["With 2% less and more volume (steps of 0.02 in ln V), and the shape and atoms relaxed, the pressure changes by +2.44 and −2.20 GPa, which is a bulk modulus of 116 GPa. Each 1% of volume changes a by 0.42% and c by 0.16%.", "The r²SCAN gap changes by +14 meV when squeezed and by −9 meV when stretched, so dE/d ln V is −0.57 eV and dE/dP is 5.0 meV per GPa.", "The gap stays direct, so the least direct gap has nearly the same slope.", "A slope of under 1 eV in the volume is within the method's error, so even its sign is unsure.", "The remaining notes are on the crystal's structure and ground state.", "The crystal's relaxation began in space group Pnnm with 6 atoms in the primitive cell, and ended within 0.03 Å of the higher symmetry of space group P4_2/mnm."]}, "run_times": {"this_property": ["r²SCAN relaxation in a fixed cell, 5 runs (6 atoms, 512 k-points): from 9 s (1 step) to 12 s (3 steps) on 4 vCPUs (AMD EPYC), summing to 51 s.", "r²SCAN single point with band energies, 3 runs (6 atoms, 128 k-points, bands at 54 k-points): 6 to 7 s each on 4 vCPUs (AMD EPYC), summing to 19 s.", "Together these used 4.7 vCPU-minutes."]}}